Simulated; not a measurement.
{"formula": "NaTlTcF6", "space_group": "P-31c", "property": "refractive index and optical absorption", "method": {"name": "r²SCAN by independent particles, moved to HSE06's gap, without excitons, local fields, phonons or spin–orbit coupling", "program": "dft", "known_error": "We have no test on magnets, and in our tests on 54 other crystals with direct gaps over 1.2 eV, it missed the refractive index measured below the gap by 3% on average."}, "notes": ["In a magnet one shift for all transitions is crude, and those within an ion's own shell, which colour many such crystals, are missing. With Tl, spin–orbit coupling could lower the edge by anything from almost nothing to about 1.2 eV, and no value from this spectrum is corrected for that. If p, d or f levels of Tl form a band edge, spin–orbit coupling mixes them, which can brighten a weak or forbidden transition, though not one that parity forbids.", "Spin–orbit coupling, which is left out, may change the gap and this spectrum.", "The onsets share the error of HSE06's gap. In our one test on a magnet of a 4d or 5d metal HSE06's gap was about 2 eV wider than the measured one, and in 44 magnetic insulators of 3d metals it missed by 0.7 eV on average.", "Coordinates of k are in the reciprocal axes of the conventional cell.", "The remaining notes are on the crystal's structure and ground state.", "r²SCAN can choose the wrong magnetic order, or give one to a crystal that really has none."], "caution": "The crystal's structure or ground state is in some doubt; see the notes after the results.", "structure": {"cell": {"a": 5.737, "c": 11.509}, "sites": [["Na", "2c", "1/3", "2/3", 0.25], ["Tl", "2b", 0, 0, 0], ["Tc", "2d", "2/3", "1/3", 0.25], ["F", "12i", 0.0461, 0.3937, 0.6549]], "relaxed_in": "r²SCAN", "starting_structure": "a calculated one from the Alexandria database"}, "values": {"refractive_index_at_long_wavelengths": 1.56, "electronic_permittivity": 2.44, "refractive_index_at_589_nm": 1.58, "birefringence_at_long_wavelengths": 0.001, "birefringence_at_589_nm": 0.002, "abbe_number": 41, "onset_of_direct_absorption_at_1_per_μm_eV": 4.32, "onset_above_band_gap_eV": 0.02, "onset_of_direct_absorption_at_10_per_μm_eV": 5.78, "direct_absorption_at_589_nm_per_μm": 0, "efficiency_of_an_ideal_solar_cell_0.5_μm_thick_by_direct_absorption_percent": 0.0}, "ground_state": {"method": "r²SCAN", "program": "dft", "energy_above_hull_meV_per_atom": 25, "magnetic_order": "antiferromagnetic", "kind_of_order_is_decided_in_this_method": false}, "notes_on_the_results": {"notes": ["Every transition is moved up by 1.47 eV, which makes the least direct gap 4.32 eV, as in HSE06. That is also its band gap, to within 0.02 eV.", "The transition across r²SCAN's least direct gap, at a point near k = (0.66, −0.33, 0.13), is weak: its Kane energy 2|p|²/m is 0.05 eV, as a mean over polarisations (0.03 across c and 0.07 along c). That is summed over the 3 transitions within about 0.03 eV of the lowest. No transition at that point up to 3.0 eV higher has a mean Kane energy of 1 eV.", "Up to 11 eV, the mean ε₂, smoothed by 0.1 eV, has 6 peaks, of which the lowest in energy and the most prominent are 0.97 at 5.9 eV, 4.5 at 7.8 eV, 4.1 at 9.3 eV and 4.7 at 10.0 eV.", "The remaining notes are on the crystal's structure and ground state.", "The magnetic order is undecided, since the lowest states are too close to rank with confidence.", "The gap depends on the order: in r²SCAN and on the same k-points, another state, with a net moment of 3.0 μB per formula unit, has a gap that is 0.17 eV narrower.", "Without a U, the gap in r²SCAN of a compound with moments on an open d shell can be several times too narrow."]}, "run_times": {"this_property": ["HSE06 single point with band energies (18 atoms, 32 k-points, bands at 1 k-point, spin-polarised): 83 s on 16 vCPUs (Intel Xeon).", "r²SCAN single point with independent-particle optics (18 atoms, 150 k-points, 75-point k-mesh for the optics, 154 bands, k·p interpolation between the k-points, spin-polarised): 33 s on 16 vCPUs (AMD EPYC).", "r²SCAN single point with independent-particle optics (18 atoms, 150 k-points, 1 k-point for the optics, 42 empty bands, spin-polarised): 72 s on 16 vCPUs (Intel Xeon).", "Together these used 50 vCPU-minutes."]}}